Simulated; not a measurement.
{"formula": "La2ScZrSb4", "space_group": "P2/m", "property": "Mössbauer parameters", "of": {"nucleus": "121Sb"}, "method": {"name": "r²SCAN+rVV10", "program": "dft", "known_error": "In our tests its isomer shifts missed 16 measured ones by 0.5 mm/s on average, and its quadrupole couplings missed 83 measured ones of various elements, three of them Sb's, by 10% in the median."}, "notes": ["The parameters are for atoms at rest. Velocities are for the γ ray of 37.13 keV. The coupling is eQVzz, for the ground level's tabulated quadrupole moment Q of −543 mb (Stone, IAEA, INDC(NDS)-0833, 2021). A site's number counts its element's sites in the structure's order.", "The isomer shift is against InSb, from the density at the nucleus by a straight line that is fitted to the measured shifts of 16 sites. In our tests that line put InSb itself at +0.47 mm/s, and not at zero. How well it ranks similar crystals hasn't been tested.", "Spin–orbit coupling is left out, which can move the gradients at and beside Sb. In our tests it moved some heavy elements' by next to nothing, and Bi's in Bi₂Se₃ by over half."], "caution": "Some of these results are doubtful; see the notes after them.", "structure": {"cell": {"a": 7.553, "b": 4.35, "c": 7.577, "beta": 109.39}, "sites": [["La", "1a", 0, 0, 0], ["La", "1e", 0.5, 0.5, 0], ["Sc", "1f", 0, 0.5, 0.5], ["Zr", "1g", 0.5, 0, 0.5], ["Sb", "2m", 0.2408, 0, 0.7206], ["Sb", "2n", 0.2599, 0.5, 0.279]], "relaxed_in": "r²SCAN+rVV10", "starting_structure": "a calculated one from the Alexandria database"}, "values": {"sites": {"Sb1": {"isomer_shift_mm_per_s": 1.19, "quadrupole_coupling_mm_per_s": -0.22, "Vzz_1e21_V_per_m2": 0.5, "asymmetry": 0.43, "Vzz_axis": "along its bonds to La and Zr"}, "Sb2": {"isomer_shift_mm_per_s": 1.21, "quadrupole_coupling_mm_per_s": -0.24, "Vzz_1e21_V_per_m2": 0.55, "asymmetry": 0.56, "Vzz_axis": "along b"}}, "mean_isomer_shift_mm_per_s": 1.2}, "ground_state": {"method": "r²SCAN+rVV10", "program": "dft", "energy_above_hull_meV_per_atom": 34, "magnetic_order": "none"}, "notes_on_the_results": {"notes": ["At Sb1, a coarser mesh of k-points changes the quadrupole coupling by 0.02 mm/s.", "At Sb2, a coarser mesh of k-points changes the quadrupole coupling by 0.03 mm/s.", "By Löwdin's projections, Sb1's valence shell holds 1.56 s and 3.93 p electrons, of which the p orbital along the axis of Vzz holds 1.30 electrons, and the two across it 1.32 each on average; Sb2's valence shell holds 1.55 s and 3.88 p electrons, of which the p orbital along the axis of Vzz holds 1.29 electrons, and the two across it 1.29 each on average. These counts move charge from anions to cations, so they compare only between sites with like neighbours, and to about 0.03 electron. In our tests an imbalance of under 0.2 electron followed the gradient poorly. In a few test crystals an s electron was worth about −19 mm/s of shift, and a p electron +1."]}, "run_times": {"this_property": ["r²SCAN+rVV10 single point with electric field gradients, 2 runs (8 atoms): 25 s (864 k-points) and 42 s (1,760 k-points) on 16 vCPUs (AMD EPYC).", "r²SCAN+rVV10 single point (8 atoms, 384 k-points): 19 s on 16 vCPUs (AMD EPYC).", "Together these used 23 vCPU-minutes."]}}